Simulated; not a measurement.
{"material": "amorphous Hf₀.₉Lu₀.₁O₁.₉₅ on Si", "family": "amorphous insulators on silicon, germanium and other cubic channels", "design": {"channel": "Si", "host": "Hf", "guest": "Lu", "share": 0.1, "nitrogen": 0}, "what": "one periodic stack of amorphous Hf₀.₉Lu₀.₁O₁.₉₅ and Si(001), with two interfaces", "formula": "Hf34Lu4O90Si88", "method": "A stack is periodic, with two abrupt interfaces on Si(001), and has no native oxide, interlayer, hydrogen or fixed charge. The insulator has just enough extra anions to take the electrons of the faces' cut bonds. The insulator was melted and quenched between the faces by the learned potential PET-MAD, with every mass set to 25 u, under restraints that keep the channel whole, its back bonds free of anions, the anions apart and the film unpolarised. Then r²SCAN relaxed it for up to about eight steps at one k-point, with the channel's inner planes held, and lined up the two sides by the potentials at their atoms. The insulator's edges are medians over 6 cells of the glass alone, which PET-MAD quenched and r²SCAN relaxed. They are from PBE0 with 1/ε∞ of exact exchange, in one snapshot of PET-MAD's zero-point and 300 K vibrations. The channel's edges are HSE06's at r²SCAN's lattice, with the valence edge raised as spin–orbit coupling raises r²SCAN's. The code is our DFT code, but for the channel's lattice and spin–orbit shift and the glass's ε∞, which are VASP's.", "check_against_measurements": {"summary": "This method failed its check, against internal photoemission from one group on 12 channels and photoemission from seven groups on silicon. Between channels, a change in the insulator's conduction edge over the channel's valence edge was 0.68 eV off (root mean square), where 0.5 was allowed and predicting no change gives 0.70. A change of insulator was 0.69 eV off for electrons, against 0.64, and 0.87 for holes, against 0.92. Without silica, both were about twice as far off as predicting no change. Against internal photoemission, the conduction edges of insulators other than silica lay 0.5 eV too low on silicon, on average, and 0.5 eV too high on germanium. Barriers for holes were 0.7 eV too high on average, and Al₂O₃'s and HfO₂'s on silicon 0.9 to 2.3 eV too high. Nine of the alloy channels weren't compared, SiGe among them. The channel's gap, which the barrier for electrons subtracts, is unchecked, as are the density, the permittivity and the bonds.", "properties": {}}, "caveats": ["The potential feels no long-range field, and it sets where the ions near the interface end up, and so the interface's dipole. Melting eight pairs again in r²SCAN moved their mean barriers by up to 0.7 eV, and the standard errors leave that out.", "A stack has a gap if r²SCAN gives it over 0.3 eV at its one k-point. The others are averaged in, and the mean is unsound if they are the majority.", "By our own rule, a cell is partly crystallised if its cations' strongest Bragg peak is over half a perfect crystal's. Glassy ones have 0.15 to 0.4 of it, and some lie between.", "The hybrid's gaps of these glasses can miss those of real films by about 2 eV either way. Silica's is 9.9 eV against a measured 8.9 (Afanas'ev and Stesmans, 2000)."], "against_photoemission": "This very pair wasn't compared. In the check's HfO₂ on Si, the insulator's conduction edge over the channel's valence edge is 0.65 eV below the median of 3 series of measurements (whose values span 0.1 eV), and the barrier for holes is 1.12 eV above the median of 6 series of measurements (whose values span 0.6 eV). In the check's Hf₀.₉Si₀.₁O₂ on Si, the insulator's conduction edge over the channel's valence edge is 0.25 eV below one group's measured value, and the barrier for holes is 0.63 eV above one group's measured value. This design may miss by another amount.", "this_stack": {"electron_barrier_ev": 1.574, "hole_barrier_ev": 3.492, "r2scan_gap_at_one_k_point_ev": 1.088}, "mean_of_all_stacks": {"electron_barrier_ev": 1.432, "hole_barrier_ev": 3.639, "percent_with_a_gap": 100.0}, "partly_crystallised": false, "strongest_bragg_peak_of_the_cations": 0.312, "mean_atom_of_the_channel_faces": {"bonds_to_insulator_anions": 2.0, "bonds_to_insulator_cations": 0.0, "bonds_along_the_face": 0.0, "share_with_under_four_bonds": 0.0}, "largest_force_left_ev_angstrom": 0.06, "quench_ps": 13.8, "structure_from_learned_potential": {"lattice_angstrom": [[10.88, 0.0, 0.0], [0.0, 10.88, 0.0], [0.0, 0.0, 30.515]], "sites_fractional": [["Si", 0.0094, 0.005, 0.4394], ["Si", 0.2305, 0.2079, 0.4543], ["Si", 0.0328, 0.5262, 0.4523], ["Si", 0.2634, 0.7098, 0.4532], ["Si", 0.5205, 0.0133, 0.4495], ["Si", 0.7264, 0.2225, 0.4447], ["Si", 0.5237, 0.5148, 0.4437], ["Si", 0.7287, 0.7229, 0.4482], ["Si", 0.13, 0.3697, 0.409], ["Si", 0.3765, 0.1186, 0.4049], ["Si", 0.1403, 0.8609, 0.4059], ["Si", 0.3816, 0.6169, 0.3986], ["Si", 0.6275, 0.3696, 0.4008], ["Si", 0.8712, 0.1224, 0.3988], ["Si", 0.6245, 0.87, 0.4036], ["Si", 0.8824, 0.6227, 0.4053], ["Si", 0.0024, 0.2532, 0.3586], ["Si", 0.2502, 0.9965, 0.3586], ["Si", 0.0031, 0.75, 0.3589], ["Si", 0.2482, 0.4922, 0.3582], ["Si", 0.4954, 0.2489, 0.3578], ["Si", 0.7467, 0.9942, 0.3564], ["Si", 0.4998, 0.7515, 0.3565], ["Si", 0.7547, 0.4996, 0.3582], ["Si", 0.125, 0.125, 0.312], ["Si", 0.375, 0.375, 0.312], ["Si", 0.125, 0.625, 0.312], ["Si", 0.375, 0.875, 0.312], ["Si", 0.625, 0.125, 0.312], ["Si", 0.875, 0.375, 0.312], ["Si", 0.625, 0.625, 0.312], ["Si", 0.875, 0.875, 0.312], ["Si", 0.0, 0.0, 0.2674], ["Si", 0.25, 0.25, 0.2674], ["Si", 0.0, 0.5, 0.2674], ["Si", 0.25, 0.75, 0.2674], ["Si", 0.5, 0.0, 0.2674], ["Si", 0.75, 0.25, 0.2674], ["Si", 0.5, 0.5, 0.2674], ["Si", 0.75, 0.75, 0.2674], ["Si", 0.125, 0.375, 0.2228], ["Si", 0.375, 0.125, 0.2228], ["Si", 0.125, 0.875, 0.2228], ["Si", 0.375, 0.625, 0.2228], ["Si", 0.625, 0.375, 0.2228], ["Si", 0.875, 0.125, 0.2228], ["Si", 0.625, 0.875, 0.2228], ["Si", 0.875, 0.625, 0.2228], ["Si", 0.0, 0.25, 0.1783], ["Si", 0.25, 0.0, 0.1783], ["Si", 0.0, 0.75, 0.1783], ["Si", 0.25, 0.5, 0.1783], ["Si", 0.5, 0.25, 0.1783], ["Si", 0.75, 0.0, 0.1783], ["Si", 0.5, 0.75, 0.1783], ["Si", 0.75, 0.5, 0.1783], ["Si", 0.125, 0.125, 0.1337], ["Si", 0.375, 0.375, 0.1337], ["Si", 0.125, 0.625, 0.1337], ["Si", 0.375, 0.875, 0.1337], ["Si", 0.625, 0.125, 0.1337], ["Si", 0.875, 0.375, 0.1337], ["Si", 0.625, 0.625, 0.1337], ["Si", 0.875, 0.875, 0.1337], ["Si", 0.9941, 0.0059, 0.0911], ["Si", 0.2495, 0.251, 0.0893], ["Si", 0.9949, 0.5057, 0.0863], ["Si", 0.2493, 0.7522, 0.0901], ["Si", 0.4988, 0.0016, 0.0861], ["Si", 0.7435, 0.2556, 0.0874], ["Si", 0.506, 0.4953, 0.0905], ["Si", 0.7524, 0.7473, 0.0871], ["Si", 0.1239, 0.3767, 0.0456], ["Si", 0.3725, 0.1333, 0.0411], ["Si", 0.1237, 0.8849, 0.0489], ["Si", 0.3828, 0.6254, 0.0506], ["Si", 0.6228, 0.3802, 0.039], ["Si", 0.8686, 0.1282, 0.0455], ["Si", 0.6259, 0.871, 0.0428], ["Si", 0.8752, 0.6295, 0.0358], ["Si", 0.0065, 0.2422, 0.0023], ["Si", 0.2157, 0.0318, 0.0019], ["Si", 0.995, 0.7872, 0.9982], ["Si", 0.2717, 0.4913, 0.0077], ["Si", 0.4737, 0.2759, 0.9942], ["Si", 0.7693, 0.9806, 0.0002], ["Si", 0.5079, 0.7303, 0.0006], ["Si", 0.72, 0.5282, 0.9903], ["Hf", 0.404, 0.3465, 0.7958], ["Hf", 0.8707, 0.9127, 0.6566], ["O", 0.5384, 0.6315, 0.6538], ["O", 0.6904, 0.8453, 0.6726], ["O", 0.4894, 0.4659, 0.9148], ["O", 0.4899, 0.1813, 0.5728], ["O", 0.255, 0.5795, 0.6715], ["O", 0.8894, 0.7278, 0.8016], ["O", 0.4152, 0.7764, 0.9629], ["O", 0.2555, 0.2014, 0.5082], ["Hf", 0.6471, 0.136, 0.9081], ["Hf", 0.8665, 0.3553, 0.9032], ["O", 0.0093, 0.543, 0.7072], ["Hf", 0.136, 0.314, 0.8519], ["O", 0.7591, 0.5113, 0.664], ["O", 0.5242, 0.9065, 0.611], ["Hf", 0.2526, 0.5985, 0.8137], ["O", 0.5881, 0.0222, 0.8601], ["O", 0.6021, 0.2466, 0.6527], ["O", 0.2079, 0.8861, 0.5311], ["O", 0.3056, 0.311, 0.636], ["Hf", 0.8622, 0.4419, 0.71], ["O", 0.37, 0.5154, 0.7648], ["O", 0.1716, 0.93, 0.8004], ["O", 0.2897, 0.4172, 0.5601], ["O", 0.3571, 0.0657, 0.6705], ["O", 0.4085, 0.9828, 0.7967], ["Hf", 0.7368, 0.1674, 0.6979], ["O", 0.3075, 0.4381, 0.8448], ["O", 0.7546, 0.1407, 0.8026], ["O", 0.9564, 0.9718, 0.4885], ["Hf", 0.819, 0.8563, 0.7591], ["O", 0.5742, 0.086, 0.7222], ["O", 0.0156, 0.4515, 0.8822], ["O", 0.091, 0.6707, 0.8372], ["O", 0.8431, 0.4723, 0.7751], ["O", 0.6968, 0.0284, 0.9577], ["Hf", 0.4056, 0.5949, 0.7055], ["O", 0.7977, 0.4911, 0.8557], ["O", 0.6144, 0.635, 0.9824], ["O", 0.7194, 0.3121, 0.7381], ["Hf", 0.6254, 0.7585, 0.6138], ["O", 0.4301, 0.7839, 0.7163], ["O", 0.9321, 0.9651, 0.7918], ["O", 0.781, 0.2791, 0.4889], ["O", 0.7234, 0.0375, 0.546], ["Lu", 0.9038, 0.3387, 0.5325], ["O", 0.7818, 0.0839, 0.6347], ["O", 0.4542, 0.4666, 0.4873], ["Hf", 0.1947, 0.4875, 0.6144], ["O", 0.9419, 0.3092, 0.9616], ["O", 0.3525, 0.7116, 0.4963], ["O", 0.625, 0.1189, 0.4584], ["Hf", 0.1107, 0.0425, 0.531], ["O", 0.5739, 0.4585, 0.8192], ["O", 0.0891, 0.1187, 0.8636], ["O", 0.5247, 0.2153, 0.9493], ["O", 0.7748, 0.7799, 0.4947], ["Lu", 0.511, 0.9319, 0.6808], ["Hf", 0.9568, 0.5415, 0.8229], ["Hf", 0.1327, 0.7747, 0.5851], ["O", 0.193, 0.8891, 0.7053], ["O", 0.8944, 0.9002, 0.9821], ["Hf", 0.5108, 0.8368, 0.8422], ["O", 0.0555, 0.3645, 0.608], ["O", 0.9822, 0.4807, 0.4987], ["O", 0.3643, 0.3829, 0.9846], ["Hf", 0.1918, 0.9899, 0.6498], ["O", 0.9253, 0.2866, 0.8355], ["O", 0.5952, 0.7036, 0.8713], ["Hf", 0.6658, 0.1606, 0.5874], ["O", 0.2621, 0.6351, 0.5747], ["O", 0.2361, 0.9703, 0.9543], ["O", 0.7895, 0.2975, 0.5893], ["O", 0.1147, 0.104, 0.461], ["O", 0.2897, 0.6444, 0.8837], ["O", 0.5239, 0.7078, 0.5605], ["O", 0.21, 0.096, 0.5874], ["Hf", 0.3126, 0.4717, 0.9136], ["Hf", 0.2646, 0.7881, 0.925], ["O", 0.9157, 0.9302, 0.8748], ["O", 0.4798, 0.4278, 0.6891], ["Hf", 0.0877, 0.6969, 0.6902], ["Hf", 0.0236, 0.841, 0.8319], ["Hf", 0.7239, 0.3418, 0.8069], ["O", 0.1961, 0.6916, 0.7526], ["O", 0.3801, 0.7426, 0.8078], ["Hf", 0.3223, 0.2392, 0.5716], ["O", 0.648, 0.8825, 0.788], ["O", 0.8211, 0.0096, 0.7151], ["Hf", 0.4159, 0.5589, 0.5423], ["O", 0.2711, 0.8588, 0.6137], ["O", 0.6275, 0.6161, 0.4599], ["O", 0.1421, 0.625, 0.4644], ["O", 0.7527, 0.4812, 0.9404], ["O", 0.9199, 0.7879, 0.7082], ["O", 0.9861, 0.1714, 0.5547], ["O", 0.2355, 0.5712, 0.9642], ["Hf", 0.2629, 0.0252, 0.8455], ["O", 0.5489, 0.2397, 0.8038], ["O", 0.3758, 0.9029, 0.8812], ["O", 0.7972, 0.82, 0.5969], ["Hf", 0.5831, 0.0661, 0.7903], ["Hf", 0.836, 0.903, 0.5365], ["Lu", 0.4022, 0.8631, 0.547], ["Hf", 0.4173, 0.2415, 0.6826], ["Hf", 0.9546, 0.217, 0.6208], ["O", 0.2112, 0.3212, 0.9098], ["Hf", 0.9016, 0.1003, 0.8404], ["O", 0.4675, 0.9644, 0.495], ["O", 0.8431, 0.1496, 0.9022], ["O", 0.8899, 0.2767, 0.6806], ["Lu", 0.0326, 0.9885, 0.9269], ["O", 0.0786, 0.783, 0.9535], ["O", 0.0706, 0.6256, 0.6226], ["Hf", 0.6022, 0.451, 0.6407], ["O", 0.3556, 0.2633, 0.7406], ["O", 0.5363, 0.4665, 0.5819], ["O", 0.0968, 0.1249, 0.9851], ["O", 0.1499, 0.8912, 0.8817], ["Hf", 0.2951, 0.8491, 0.7577], ["O", 0.1114, 0.4531, 0.8028], ["O", 0.0033, 0.9132, 0.5661], ["O", 0.0208, 0.0685, 0.6515], ["Hf", 0.6224, 0.5252, 0.8787], ["O", 0.0487, 0.8405, 0.643], ["O", 0.6872, 0.3029, 0.8783], ["O", 0.2879, 0.2071, 0.8271]]}, "structure_after_r2scan": {"lattice_angstrom": [[10.88, 0.0, 0.0], [0.0, 10.88, 0.0], [0.0, 0.0, 30.515]], "sites_fractional": [["Si", 0.0103, 0.0045, 0.4391], ["Si", 0.2285, 0.211, 0.4524], ["Si", 0.0324, 0.528, 0.4508], ["Si", 0.2613, 0.7141, 0.4511], ["Si", 0.522, 0.0177, 0.4475], ["Si", 0.7292, 0.2238, 0.4419], ["Si", 0.5251, 0.5177, 0.4427], ["Si", 0.7311, 0.725, 0.4474], ["Si", 0.1293, 0.3713, 0.4085], ["Si", 0.3758, 0.1215, 0.4041], ["Si", 0.1404, 0.8627, 0.4055], ["Si", 0.3826, 0.6193, 0.3982], ["Si", 0.6276, 0.3714, 0.4002], ["Si", 0.8729, 0.1205, 0.3979], ["Si", 0.6253, 0.8711, 0.4036], ["Si", 0.8829, 0.6244, 0.4046], ["Si", 0.0031, 0.2529, 0.3581], ["Si", 0.2504, 0.9979, 0.3581], ["Si", 0.0037, 0.7506, 0.3583], ["Si", 0.2493, 0.4937, 0.3578], ["Si", 0.4961, 0.2501, 0.3571], ["Si", 0.7467, 0.9938, 0.3559], ["Si", 0.5011, 0.7526, 0.356], ["Si", 0.7548, 0.5009, 0.3576], ["Si", 0.125, 0.125, 0.312], ["Si", 0.375, 0.375, 0.312], ["Si", 0.125, 0.625, 0.312], ["Si", 0.375, 0.875, 0.312], ["Si", 0.625, 0.125, 0.312], ["Si", 0.875, 0.375, 0.312], ["Si", 0.625, 0.625, 0.312], ["Si", 0.875, 0.875, 0.312], ["Si", 0.0, 0.0, 0.2674], ["Si", 0.25, 0.25, 0.2674], ["Si", 0.0, 0.5, 0.2674], ["Si", 0.25, 0.75, 0.2674], ["Si", 0.5, 0.0, 0.2674], ["Si", 0.75, 0.25, 0.2674], ["Si", 0.5, 0.5, 0.2674], ["Si", 0.75, 0.75, 0.2674], ["Si", 0.125, 0.375, 0.2228], ["Si", 0.375, 0.125, 0.2228], ["Si", 0.125, 0.875, 0.2228], ["Si", 0.375, 0.625, 0.2228], ["Si", 0.625, 0.375, 0.2228], ["Si", 0.875, 0.125, 0.2228], ["Si", 0.625, 0.875, 0.2228], ["Si", 0.875, 0.625, 0.2228], ["Si", 0.0, 0.25, 0.1783], ["Si", 0.25, 0.0, 0.1783], ["Si", 0.0, 0.75, 0.1783], ["Si", 0.25, 0.5, 0.1783], ["Si", 0.5, 0.25, 0.1783], ["Si", 0.75, 0.0, 0.1783], ["Si", 0.5, 0.75, 0.1783], ["Si", 0.75, 0.5, 0.1783], ["Si", 0.125, 0.125, 0.1337], ["Si", 0.375, 0.375, 0.1337], ["Si", 0.125, 0.625, 0.1337], ["Si", 0.375, 0.875, 0.1337], ["Si", 0.625, 0.125, 0.1337], ["Si", 0.875, 0.375, 0.1337], ["Si", 0.625, 0.625, 0.1337], ["Si", 0.875, 0.875, 0.1337], ["Si", 0.9937, 0.0061, 0.0907], ["Si", 0.2485, 0.2516, 0.089], ["Si", 0.9941, 0.5055, 0.0862], ["Si", 0.2484, 0.7532, 0.0899], ["Si", 0.4974, 0.0024, 0.0861], ["Si", 0.743, 0.256, 0.0872], ["Si", 0.5046, 0.4965, 0.0901], ["Si", 0.7505, 0.7482, 0.0867], ["Si", 0.122, 0.3767, 0.0447], ["Si", 0.3701, 0.1328, 0.0402], ["Si", 0.1226, 0.8847, 0.0477], ["Si", 0.3803, 0.6261, 0.05], ["Si", 0.6208, 0.3806, 0.0383], ["Si", 0.8674, 0.1287, 0.0447], ["Si", 0.6223, 0.8713, 0.042], ["Si", 0.8725, 0.6288, 0.0351], ["Si", 0.0047, 0.2422, 0.0012], ["Si", 0.2122, 0.0319, 0.0004], ["Si", 0.9916, 0.787, 0.9983], ["Si", 0.2697, 0.4919, 0.007], ["Si", 0.4706, 0.2775, 0.9941], ["Si", 0.7668, 0.9813, 0.0001], ["Si", 0.5049, 0.7295, 0.9997], ["Si", 0.7159, 0.5289, 0.9899], ["Hf", 0.3945, 0.3467, 0.793], ["Hf", 0.8789, 0.92, 0.6554], ["O", 0.534, 0.638, 0.6517], ["O", 0.6765, 0.8571, 0.6732], ["O", 0.4832, 0.4642, 0.9118], ["O", 0.4894, 0.1952, 0.5665], ["O", 0.2471, 0.5826, 0.6684], ["O", 0.8852, 0.7287, 0.7976], ["O", 0.4122, 0.7753, 0.9614], ["O", 0.2533, 0.2068, 0.5067], ["Hf", 0.6437, 0.1374, 0.9081], ["Hf", 0.8633, 0.3579, 0.9024], ["O", 0.0047, 0.5261, 0.7049], ["Hf", 0.1305, 0.3128, 0.8498], ["O", 0.7566, 0.5139, 0.6614], ["O", 0.5345, 0.9298, 0.6073], ["Hf", 0.2514, 0.6005, 0.8138], ["O", 0.5835, 0.0246, 0.8601], ["O", 0.5972, 0.2522, 0.6515], ["O", 0.2071, 0.8953, 0.5333], ["O", 0.298, 0.3349, 0.6328], ["Hf", 0.8498, 0.4366, 0.7082], ["O", 0.3594, 0.5206, 0.7625], ["O", 0.1665, 0.931, 0.7987], ["O", 0.2807, 0.4277, 0.5559], ["O", 0.3722, 0.0998, 0.6517], ["O", 0.4046, 0.9848, 0.7979], ["Hf", 0.7289, 0.1645, 0.6962], ["O", 0.3025, 0.4391, 0.8432], ["O", 0.7482, 0.1428, 0.8017], ["O", 0.961, 0.969, 0.489], ["Hf", 0.8101, 0.8566, 0.756], ["O", 0.5696, 0.0816, 0.7215], ["O", 0.0128, 0.4524, 0.8799], ["O", 0.0872, 0.6723, 0.8319], ["O", 0.8368, 0.4714, 0.7735], ["O", 0.6969, 0.0286, 0.9567], ["Hf", 0.3977, 0.6025, 0.7031], ["O", 0.7947, 0.4929, 0.8543], ["O", 0.6105, 0.6349, 0.9801], ["O", 0.7131, 0.3102, 0.7365], ["Hf", 0.6258, 0.774, 0.6156], ["O", 0.4309, 0.7827, 0.7161], ["O", 0.9236, 0.9657, 0.7899], ["O", 0.7875, 0.284, 0.4849], ["O", 0.7271, 0.0367, 0.5446], ["Lu", 0.8991, 0.3454, 0.5316], ["O", 0.7802, 0.084, 0.6341], ["O", 0.4539, 0.4744, 0.4868], ["Hf", 0.1859, 0.4926, 0.6105], ["O", 0.9414, 0.3091, 0.9598], ["O", 0.3488, 0.7206, 0.495], ["O", 0.6268, 0.1226, 0.4568], ["Hf", 0.1098, 0.0514, 0.5303], ["O", 0.5703, 0.4609, 0.818], ["O", 0.0843, 0.1188, 0.8603], ["O", 0.5218, 0.2175, 0.9487], ["O", 0.7777, 0.7808, 0.4945], ["Lu", 0.4849, 0.9447, 0.6777], ["Hf", 0.9533, 0.54, 0.8202], ["Hf", 0.1394, 0.7876, 0.5879], ["O", 0.2682, 0.9647, 0.706], ["O", 0.8906, 0.8993, 0.9813], ["Hf", 0.5074, 0.838, 0.8418], ["O", 0.0428, 0.371, 0.6044], ["O", 0.9805, 0.4863, 0.4976], ["O", 0.3616, 0.3844, 0.9827], ["Hf", 0.2004, 0.0118, 0.6471], ["O", 0.9217, 0.2872, 0.8337], ["O", 0.5886, 0.7028, 0.8704], ["Hf", 0.6559, 0.1519, 0.5865], ["O", 0.2592, 0.6459, 0.575], ["O", 0.232, 0.9702, 0.9523], ["O", 0.7794, 0.2907, 0.5868], ["O", 0.114, 0.1061, 0.46], ["O", 0.2821, 0.6437, 0.8822], ["O", 0.5203, 0.7173, 0.5618], ["O", 0.2056, 0.112, 0.586], ["Hf", 0.307, 0.4702, 0.9126], ["Hf", 0.2599, 0.788, 0.9246], ["O", 0.9104, 0.9313, 0.873], ["O", 0.4794, 0.438, 0.6884], ["Hf", 0.0745, 0.6814, 0.6883], ["Hf", 0.0173, 0.8431, 0.8292], ["Hf", 0.717, 0.3434, 0.8058], ["O", 0.1867, 0.7128, 0.7433], ["O", 0.3761, 0.7441, 0.8066], ["Hf", 0.322, 0.2513, 0.5691], ["O", 0.6439, 0.8839, 0.7879], ["O", 0.8252, 0.0111, 0.7132], ["Hf", 0.412, 0.5699, 0.5406], ["O", 0.283, 0.8757, 0.6143], ["O", 0.6301, 0.6177, 0.4591], ["O", 0.1422, 0.6269, 0.4625], ["O", 0.7491, 0.4817, 0.9395], ["O", 0.9096, 0.783, 0.7039], ["O", 0.9811, 0.1743, 0.5524], ["O", 0.2313, 0.5707, 0.9631], ["Hf", 0.2564, 0.0247, 0.8447], ["O", 0.541, 0.2425, 0.8002], ["O", 0.3695, 0.9015, 0.8802], ["O", 0.8005, 0.8224, 0.5985], ["Hf", 0.5777, 0.0674, 0.7898], ["Hf", 0.8399, 0.9027, 0.5366], ["Lu", 0.4044, 0.873, 0.5459], ["Hf", 0.4111, 0.2609, 0.6786], ["Hf", 0.9451, 0.2199, 0.6183], ["O", 0.2068, 0.319, 0.9075], ["Hf", 0.8958, 0.1013, 0.8393], ["O", 0.4684, 0.9713, 0.4934], ["O", 0.8391, 0.1519, 0.9008], ["O", 0.8821, 0.2753, 0.6788], ["Lu", 0.0254, 0.9829, 0.9269], ["O", 0.072, 0.7825, 0.9523], ["O", 0.0608, 0.6354, 0.6204], ["Hf", 0.597, 0.4602, 0.6384], ["O", 0.3472, 0.2673, 0.7372], ["O", 0.5268, 0.4725, 0.5805], ["O", 0.0938, 0.1246, 0.983], ["O", 0.143, 0.8888, 0.8799], ["Hf", 0.2971, 0.8576, 0.7565], ["O", 0.1074, 0.4523, 0.8002], ["O", 0.0033, 0.9202, 0.5701], ["O", 0.0196, 0.0746, 0.6492], ["Hf", 0.6196, 0.5251, 0.878], ["O", 0.0735, 0.8523, 0.6504], ["O", 0.6835, 0.3047, 0.8769], ["O", 0.2821, 0.2078, 0.8242]]}, "definitions": "The barrier for holes is the channel's valence edge less the insulator's, and that for electrons is the insulator's conduction edge less the channel's. By our own rule, the glass's valence edge passes over one filled level for every 20 anions, which in oxides usually puts it 0.2 to 0.7 eV under the highest, and with nitrogen can put it further. Its conduction edge passes over up to as many empty levels that are spread over fewer than ten atoms.", "run_times": ["r²SCAN and HSE06 on the channel's crystal in our DFT code (8 atoms): 26 s on 16 vCPUs (Intel Xeon).", "melt, quench and vibrations of the glass with PET-MAD, 6 runs (106 atoms): 2,102 to 2,278 s each on 4 vCPUs (AMD EPYC).", "r²SCAN relaxation of the glass in our DFT code, 6 runs (106 atoms): 373 to 878 s each on 16 vCPUs (AMD EPYC, Intel Xeon).", "levels of the glass in our DFT code, once with HSE06 and twice with dielectric-dependent PBE0, 6 runs (106 atoms): 499 to 894 s each on 16 vCPUs (AMD EPYC, Intel Xeon).", "melt and quench of the insulator on the channel with PET-MAD, 10 runs (216 atoms): 891 to 3,690 s each on 16 vCPUs (AMD EPYC).", "r²SCAN relaxation of the stack in our DFT code, 10 runs (216 atoms): 220 to 406 s each on 16 vCPUs (Intel Xeon)."]}